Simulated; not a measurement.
{"formula": "Sc6ZrS8", "space_group": "Fm-3m", "property": "optical response and colour of a metal", "method": {"name": "r²SCAN", "program": "dft", "known_error": "In our tests on 21 metals, its reflectance near 633 nm missed the measured one by 4 percentage points in the median, but by 19 to 28 in copper, TiN and AuAl₂, and in an earlier test by 38 in VN."}, "notes": ["The spectrum is that of independent particles, without local fields or spin–orbit coupling. The free electrons' damping isn't calculated, but taken as 0.1 eV. The transitions between bands are smeared by 0.1 eV, and their lifetimes, which would smooth peaks and dips, are left out.", "A reflectance is a flat surface's at normal incidence, and the colour is that of its mirror reflection in daylight. They and ε are means over polarisations. The film is free-standing and has that mean ε, and the sunlight is AM1.5G. The sphere is far smaller than the wavelength, and a value for a range is a mean over photon energy. The dip is the lowest clear local minimum from 390 to 750 nm, and its place is only rough.", "The lowest plasmon is taken as the first energy at which ε₁ rises through zero with an ε₂ under 2, or under 5 if that zero is sharp. The strongest peak of energy loss can lie far higher."], "values": {"unscreened_plasma_energy_of_free_electrons_eV": 4.5, "lowest_plasmon_eV": 2.4, "interband_onset_eV": null, "width_of_clear_window_above_plasmon_eV": 0.0, "reflectance_percent": {"450 nm": 6, "550 nm": 35, "633 nm": 61, "650 nm": 63}, "permittivity_at_633_nm": {"ε1": -3.3, "ε2": 2.4}, "dip_in_reflectance": {"wavelength_nm": 480, "reflectance_percent": 4}, "interband_ε2": {"0.5 eV": 40, "0.75 eV": 16, "1 eV": 5.1, "1.25 eV": 3.3, "1.5 eV": 4.1, "2 eV": 2.0, "3 eV": 1.4, "5 eV": 6.6}, "plasmonic_quality_−ε1/ε2_at_633_nm": 1.4, "colour_CIELAB": {"L*": 66, "a*": 18, "b*": 59, "C*": 61}, "sunlight_absorbed_by_an_opaque_piece_percent": 41, "daylight_through_a_10_nm_film_percent": 82, "absorption_of_a_small_sphere_in_water_um2_per_um3": {"400 to 700 nm": 34, "700 to 1350 nm": 12}, "mean_interband_ε2_from_800_to_2500_nm": 11}, "structure": {"cell": {"a": 10.374}, "sites": [["Sc", "24d", 0, 0.25, 0.25], ["Zr", "4a", 0, 0, 0], ["S", "8c", 0.25, 0.25, 0.25], ["S", "24e", 0.2533, 0, 0]], "relaxed_in": "r²SCAN", "starting_structure": "a calculated one from the Alexandria database"}, "ground_state": {"method": "r²SCAN", "program": "dft", "energy_above_hull_meV_per_atom": 38, "magnetic_order": "none"}, "notes_on_the_results": {"notes": ["With the transitions between bands, the lowest plasmon lies at 2.40 eV, where the mean ε₁ rises through zero and ε₂, with the free electrons' part, is 1.3.", "Up to 8 eV, the mean ε₂ of the transitions between bands has local peaks of 4.2 at 3.6 eV and 8.9 at 5.6 eV. It is already over 1 at 0.3 eV, the lowest energy that is looked at, so no onset is given. But it falls under 1 higher up. Counting only energies below 5 eV, it stays there longest from 2.51 eV, and that stretch ends at 2.88 eV. It is over 1 at the plasmon, so no clear window, in which it would stay under 1, opens there.", "Between 0.5 and 5 eV, a small sphere of it in water absorbs with its most prominent peak at 1.99 eV, where its cross-section for each volume is 88 μm² per μm³ and ε is −3.0 + 2.3i. The sphere's plasmon needs ε₁ near −3.5 and a small ε₂."]}, "run_times": {"this_property": ["r²SCAN single point with independent-particle optics (15 atoms, 6×6×6 k-mesh, 183 bands, k·p interpolation between the k-points): 58 s on 4 vCPUs (AMD EPYC)."]}}